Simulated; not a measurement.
{"formula": "Lu3Ga5O12", "space_group": "Ia-3d", "property": "Raman spectrum", "method": {"name": "harmonic modes at Γ, from force constants and Born charges by perturbation theory in r²SCAN", "program": "The DFT code, with our own scripts for the modes and their symmetries", "known_error": "In our tests on 40 insulators, half of 110 measured Raman lines were met within 1.4%, and nine in ten within 7%."}, "notes": ["Only a few kinds of bond are examined in naming a mode's motion, so it may also stretch others.", "The remaining notes are on the crystal's structure and ground state.", "The gap in r²SCAN is typically 20 to 30% too narrow, by our tests."], "values": {"lines_allowed_by_symmetry": 25, "strongest_line_cm-1": null, "strongest_line_percent_of_area": null, "strongest_line_efficiency_1e-9_per_cm_per_sr": null, "total_efficiency_1e-9_per_cm_per_sr": null, "lines": [{"frequency_cm-1": 96, "symmetry": "T2g", "kinetic_energy_and_motion": "Lu 92%"}, {"frequency_cm-1": 108, "symmetry": "Eg", "kinetic_energy_and_motion": "Lu 76%, Ga 18%"}, {"frequency_cm-1": 141, "symmetry": "T2g", "kinetic_energy_and_motion": "Lu 93%"}, {"frequency_cm-1": 163, "symmetry": "T2g", "kinetic_energy_and_motion": "Ga 66%, O 28%"}, {"frequency_cm-1": 180, "symmetry": "T2g", "kinetic_energy_and_motion": "Ga 74%, O 23%"}, {"frequency_cm-1": 234, "symmetry": "T2g", "kinetic_energy_and_motion": "O 55%, Ga 43%"}, {"frequency_cm-1": 253, "symmetry": "Eg", "kinetic_energy_and_motion": "Ga 49%, O 28%, Lu 23%"}, {"frequency_cm-1": 266, "symmetry": "T2g", "kinetic_energy_and_motion": "O 60%, Ga 38%"}, {"frequency_cm-1": 297, "symmetry": "Eg", "kinetic_energy_and_motion": "O 97%"}, {"frequency_cm-1": 346, "symmetry": "T2g", "kinetic_energy_and_motion": "O 83%, Ga 17%"}, {"frequency_cm-1": 353, "symmetry": "Eg", "kinetic_energy_and_motion": "O 98%"}, {"frequency_cm-1": 355, "symmetry": "A1g", "kinetic_energy_and_motion": "O 100%"}, {"frequency_cm-1": 401, "symmetry": "T2g", "kinetic_energy_and_motion": "O 97%"}, {"frequency_cm-1": 411, "symmetry": "T2g", "kinetic_energy_and_motion": "O 93%"}, {"frequency_cm-1": 432, "symmetry": "Eg", "kinetic_energy_and_motion": "O 85%"}, {"frequency_cm-1": 488, "symmetry": "Eg", "kinetic_energy_and_motion": "O 100%"}, {"frequency_cm-1": 501, "symmetry": "T2g", "kinetic_energy_and_motion": "O 97%"}, {"frequency_cm-1": 524, "symmetry": "T2g", "kinetic_energy_and_motion": "O 92%; stretches Ga–O"}, {"frequency_cm-1": 535, "symmetry": "A1g", "kinetic_energy_and_motion": "O 100%"}, {"frequency_cm-1": 610, "symmetry": "T2g", "kinetic_energy_and_motion": "O 90%; stretches Ga–O"}, {"frequency_cm-1": 623, "symmetry": "T2g", "kinetic_energy_and_motion": "O 88%; stretches Ga–O"}, {"frequency_cm-1": 654, "symmetry": "Eg", "kinetic_energy_and_motion": "O 85%; stretches Ga–O"}, {"frequency_cm-1": 695, "symmetry": "Eg", "kinetic_energy_and_motion": "O 100%; stretches Ga–O"}, {"frequency_cm-1": 761, "symmetry": "A1g", "kinetic_energy_and_motion": "O 100%; stretches Ga–O"}, {"frequency_cm-1": 763, "symmetry": "T2g", "kinetic_energy_and_motion": "O 90%; stretches Ga–O"}], "optical_modes_by_where_symmetry_allows_them": {"Raman": "3A1g + 8Eg + 14T2g", "infrared": "17T1u", "neither Raman nor infrared": "5A1u + 5A2g + 5A2u + 10Eu + 14T1g + 16T2u"}, "mean_electronic_permittivity": 3.88}, "structure": {"cell": {"a": 12.172}, "sites": [["Lu", "24c", 0.125, 0, 0.25], ["Ga", "16a", 0, 0, 0], ["Ga", "24d", 0.375, 0, 0.25], ["O", "96h", 0.0266, 0.0569, 0.6505]], "relaxed_in": "r²SCAN", "starting_structure": "a calculated one from the Materials Project"}, "ground_state": {"method": "r²SCAN", "program": "dft", "energy_above_hull_meV_per_atom": 0, "magnetic_order": "none"}, "notes_on_the_results": {"notes": ["The lines' areas aren't calculated. They are calculated only for cells of up to 600 valence electrons, semicore shells included, and this one has 848.", "A separate calculation of its harmonic spectrum, by frozen waves, found no imaginary mode at its own wavevectors."]}, "run_times": {"this_property": ["r²SCAN DFPT Γ-point phonons, permittivity and Born charges with their ground state (80 atoms, 3×3×3 k-mesh, further k-points of its own for the field's response): 8.7 min on 16 vCPUs (AMD EPYC)."]}}